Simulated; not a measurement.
{"formula": "PuS2", "space_group": "P4/nmm", "property": "plasma frequency and Fermi velocity", "method": {"name": "r²SCAN", "program": "The DFT code and BoltzTraP2 26.3.1", "known_error": "In our tests on 28 metals, its plasma frequencies missed the measured ones by 13% in the median and were mostly too high, most of all in the magnets Fe and FeSn, at 1.7 and 2.6 times the measured."}, "notes": ["BoltzTraP2 interpolated the bands from 1356 irreducible k-points. The sums over the Fermi surface are at 300 K, without spin–orbit coupling. The plasma frequency is Drude's, unscreened. All electrons are taken to have one mean free path λ, which isn't calculated. Correlations that make electrons heavier are left out.", "In reality an actinide's 5f bands are much changed by spin–orbit coupling and by correlation, which are left out, so these figures are only a rough guide wherever those bands reach the Fermi level.", "These are the figures of the magnetic order that is given, and can change much with that order.", "The remaining notes are on the crystal's structure and ground state.", "A real form can lie above another if it is made at high pressure or temperature. DFT can also misrank two forms, as r²SCAN puts rutile above anatase, and hcp Co above bcc.", "A partly filled 5f shell has several states in r²SCAN, and a calculation can end in one that is up to 0.1 eV per atom above the lowest, with another gap and another ranking of the magnetic orders.", "r²SCAN puts the filled 5f levels of plutonium too high and the empty ones too low, which can close a gap.", "r²SCAN can give a metal moments that are too large, or that the real one lacks, and can choose the wrong order."], "caution": "Some of these results are doubtful; see the notes after them.", "structure": {"origin_choice": 2, "cell": {"a": 3.966, "c": 7.858}, "sites": [["Pu", "2c", 0.25, 0.25, 0.2698], ["S", "2a", 0.75, 0.25, 0], ["S", "2c", 0.25, 0.25, 0.6396]], "relaxed_in": "r²SCAN", "starting_structure": "a calculated one from the Materials Project"}, "values": {"plasma_frequency_eV": 3.8, "rms_fermi_velocity_1e5_m_per_s": 6.0, "resistivity_times_mean_free_path_1e-16_ohm_m2": 23.4, "lowest_plasma_frequency_eV": 0.14, "highest_plasma_frequency_eV": 4.66, "resistivity_times_mean_free_path_along_best_axis_1e-16_ohm_m2": 15.6, "resistivity_times_mean_free_path_along_worst_axis_1e-16_ohm_m2": null}, "ground_state": {"method": "r²SCAN", "program": "dft", "energy_above_hull_meV_per_atom": 66, "magnetic_order": "antiferromagnetic", "kind_of_order_is_decided_in_this_method": false}, "notes_on_the_results": {"notes": ["The plasma frequency is 4.66 eV in the ab plane and 0.14 along c, with a root mean square of 3.80. On their own k-mesh, these sums have 0.32 states per eV and atom at the Fermi level.", "The resistivity times λ is 15.6 × 10⁻¹⁶ Ω m² in the ab plane and 12000 along c, with a harmonic mean of 23.4. A product of over 999 isn't given as a value, since it is only rough, and the k-mesh's noise can make it far too low.", "A plasma frequency under 0.2 eV may be mostly the k-mesh's noise.", "The remaining notes are on the crystal's structure and ground state.", "Another structure of this formula, one from Alexandria in space group Pbcm, lies 53 meV per atom below the crystal.", "The ground state's moments on plutonium are the spins alone, without the orbital moments that spin–orbit coupling brings. The real moments on plutonium, and their order, may be quite different, or they may vanish.", "The magnetic order is undecided, since the lowest states are too close to rank with confidence."]}, "run_times": {"this_property": ["r²SCAN single point with band energies, 11 runs (12 atoms, 392 k-points, spin-polarised): from 23 s (bands at 44 k-points) to 76 s (bands at 452 k-points) on 16 vCPUs (AMD EPYC), summing to 10 min.", "BoltzTraP2, band interpolation and Boltzmann transport, 5 runs (12 atoms): from 6 s (14 bands, 44 irreducible k-points) to 22 s (16 bands, 1,356 irreducible k-points) on 4 vCPUs (AMD EPYC), summing to 59 s.", "Together these used 2.7 vCPU-hours."]}}